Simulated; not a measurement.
{"formula": "In2Sn3F8", "space_group": "C2/c", "property": "electric field gradients and quadrupole couplings", "method": {"name": "r²SCAN+rVV10", "program": "dft", "known_error": "In our tests on 74 crystals, 83 quadrupole couplings of various elements lay typically 10% from the measured ones, and within 25% four times in five, though small ones can be far off."}, "notes": ["The gradients are for atoms at rest. Vzz is the tensor's principal value of largest size. A coupling is the size of eQVzz/h, for the isotope's tabulated quadrupole moment Q (Stone, IAEA, INDC(NDS)-0833, 2021). A site's number counts its element's sites in the structure's order.", "Spin–orbit coupling is left out, which can move the gradients at and beside In and Sn. In our tests it moved some heavy elements' by next to nothing, and Bi's in Bi₂Se₃ by over half.", "The remaining notes are on the crystal's structure and ground state.", "The gap of a halide in r²SCAN+rVV10 is typically 25 to 35% too narrow, by our tests."], "caution": "The crystal's structure or ground state is in some doubt; see the notes after the results.", "structure": {"cell": {"a": 12.063, "b": 7.823, "c": 12.432, "beta": 103.98}, "sites": [["In", "8f", 0.2716, 0.1696, 0.3565], ["Sn", "4e", 0, 0.9228, 0.25], ["Sn", "8f", 0.1179, 0.2128, 0.0393], ["F", "8f", 0.0862, 0.0983, 0.3657], ["F", "8f", 0.1359, 0.0365, 0.1777], ["F", "8f", 0.2014, 0.3572, 0.1729], ["F", "8f", 0.227, 0.4027, 0.9614]], "relaxed_in": "r²SCAN+rVV10", "starting_structure": "a calculated one from the Alexandria database"}, "values": {"sites": {"In": {"Vzz_1e21_V_per_m2": -8.58, "asymmetry": 0.18, "Vzz_axis": "at 26° to its shortest bond (to F)", "isotope": "115In", "quadrupole_coupling_size_MHz": 160, "highest_NQR_line_MHz": 26.6}, "Sn1": {"Vzz_1e21_V_per_m2": -22.8, "asymmetry": 0.33}, "Sn2": {"Vzz_1e21_V_per_m2": -25.9, "asymmetry": 0.18}, "F1": {"Vzz_1e21_V_per_m2": 7.31, "asymmetry": 0.27}, "F2": {"Vzz_1e21_V_per_m2": 6.97, "asymmetry": 0.62}, "F3": {"Vzz_1e21_V_per_m2": 6.76, "asymmetry": 0.45}, "F4": {"Vzz_1e21_V_per_m2": 7.3, "asymmetry": 0.48}}}, "ground_state": {"method": "r²SCAN+rVV10", "program": "dft", "energy_above_hull_meV_per_atom": 110, "magnetic_order": "none"}, "notes_on_the_results": {"notes": ["By Löwdin's projections, In's p orbital along the axis of Vzz holds 0.31 electrons, and the two across it 0.20 each on average. These counts move charge from anions to cations, so they compare only between sites with like neighbours, and to about 0.03 electron. In our tests an imbalance of under 0.2 electron followed the gradient poorly.", "The remaining notes are on the crystal's structure and ground state.", "The crystal's relaxation moved far from the starting structure.", "The crystal's strongest bonds, judged by their lengths, formed chains before its relaxation, and now form a three-dimensional network.", "Started from a learned potential's guess instead, DFT relaxes the crystal into another form, with space group C2/c and 19.93 Å³ per atom, which is 18 meV per atom lower, and which the energy above the hull doesn't count."]}, "run_times": {"this_property": ["r²SCAN+rVV10 single point with electric field gradients (26 atoms, 72 k-points): 19 s on 16 vCPUs (AMD EPYC).", "r²SCAN+rVV10 single point (26 atoms, 72 k-points): 23 s on 16 vCPUs (AMD EPYC).", "Together these used 11 vCPU-minutes."]}}